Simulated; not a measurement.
{"property": "cleavage", "host": "ZrSi2", "host_structure": "C49", "plane": "(1 0 0)", "series": ["The cleavage of C49 ZrSi2", "The cleavage of C49 crystals on (1 0 0)"], "definition": "The work of separation is the energy to part the crystal at a cut, per unit area, and so is the sum of the two new faces' energies. The rigid one moves the two sides apart with no atom relaxed, and the traction is its slope with the opening. The cut is the one with the lowest relaxed work that was found in the plane's own cell, and the lowest work also counts any wider cell that was searched. Griffith's toughness is the stress intensity at which a sharp mode-I crack on this plane releases the lowest work, by anisotropic elasticity in plane strain. It is given as a range over the directions of the crack's front. It leaves out lattice trapping and plastic flow, so a ductile metal's real toughness is far higher. The z axis is the plane's normal, so a slab's upper face is (1 0 0).", "method": "r²SCAN in VASP 6.6.1 (a patched build), on 54 atoms that are 16.6 Å thick, in a cell of 3.67 × 14.87 Å, with about 12.5 Å of vacuum once they're apart. The learned potential PET-MAD ranked 20 cuts of the plane's own cell, and searched the lowest for other forms, in 184 relaxations from shakes and bursts of heat. No wider cell was searched. r²SCAN then relaxed the starts that are listed, and every value and structure here is DFT's. No atom was added or removed, and a reconstruction of a longer period would be missed. Proposed forms in which a layer peels off were left out, since in a metastable crystal they begin another phase. So were clean faces on which the search's heat or hard shakes had put an atom on another element's site, or sunk one metal below another, which takes diffusion. The slab's middle, with 12 of its atoms, was held as in the crystal. The rest was relaxed on 10 k-points, and the energy is on 32 k-points, with Methfessel–Paxton smearing of 0.2 eV and, where its faces differ, a dipole correction. A relaxation had that only if the slab has a gap and its two vacuum levels differ by over 1 eV. The closed cell has the same points in the plane, and its cut was opened by lengthening its third vector, with fewer points along that as it opens, which can move the curve's tail by up to 3% of the work. All values are from plane waves to 600 eV and the PAW datasets Zr_sv_GW and Si. Stresses were corrected for the basis's Pulay stress. Moments, parallel on each face, were tried on any d elements among the atoms that lose bonds. A magnetic state is given if it's over 4 meV lower, so where moments are just setting in, a traction can be too high by a few per cent of the peak. PBEsol, RPBE and r²SCAN+rVV10 repeated the key energies, and the traction at r²SCAN's peak, as single points on its structures, strained to their own lattices, but for r²SCAN+rVV10, which is on r²SCAN's. The other functionals had the starting moments of r²SCAN's magnetic states, and tried no others. Bader's charges are from critic2. Neighbours are listed out to 3.17 Å, or to 1.22 times the nearest one's distance if that is more, and gaps are those on the k-mesh. There is no spin–orbit coupling, zero-point motion or temperature.", "known_errors": "The main method missed its check against published measurements, most of them taken from abstracts or at second hand: Griffith's toughness was off by 64% (1.3 MPa√m) at the median of 12 measured planes of metallic crystals, and too low in 9, as plastic flow adds to the real one, and the order was right in 60% of the pairs whose measurements differ by over 30%. The plane of lowest toughness was one that is seen to cleave most readily in 36 of 47 crystals. In a sample of planes, a finer k-mesh or a thicker slab moved the work by under 1%, but by 3% where a face reconstructs deeply. Single points in a second code, our DFT code, on the same structures gave most works within 2%, and all within about 4%. With dispersion a slab still attracts its images: twice the vacuum raised such functionals' works by up to 0.013 J/m², which is 3% of a layered crystal's. A harder search of the wider cells was then added wherever a wider form competes, except in metallic elements, but such a plane may have a still lower one. The traction is that of the cut of the lowest rigid work, and on the learned potential another cut's peak is over 10% lower in 4% of planes.", "doubts": ["Some of these results are doubtful; see the notes after them."], "rigid_work_of_separation_J_per_m2": {"r2SCAN": 4.28, "PBEsol": 4.59, "RPBE": 3.74, "r2SCAN+rVV10": 4.73}, "relaxed_work_of_separation_J_per_m2": {"r2SCAN": 3.72, "PBEsol": 4.15, "RPBE": 3.26, "r2SCAN+rVV10": 4.18}, "agreement_on_the_lowest_work": "The methods span 0.92 J/m², or 24% of their mean size.", "peak_traction_GPa": {"r2SCAN": 25.6, "PBEsol": 27.3, "RPBE": 23.3, "r2SCAN+rVV10": 26.4}, "agreement_on_the_traction": "The methods span 4 GPa, or 16% of their mean size.", "opening_at_the_peak_r2SCAN_ang": 0.6, "Griffith_toughness_r2SCAN_MPa_sqrt_m": [0.94, 0.98], "stiffness_along_the_normal_r2SCAN_GPa": 249, "cut": {"bonds_broken_in_the_cell": "4 Si–Si of 2.60 Å, 8 Zr–Si of 2.72 Å, 4 Zr–Si of 2.82 Å, 4 Zr–Si of 2.98 Å", "outermost_atoms": "1 Zr + 1 Si on the upper face and 1 Zr + 3 Si on the lower", "shape": "it shares one atomic plane's atoms between the sides", "bonds_broken_per_nm2": 36.7, "rigid_work_per_broken_bond_r2SCAN_eV": 0.73}, "perfect_crystal_r2SCAN": {"space_group": "Cmcm (63)", "conventional_cell_to_which_the_indices_refer": {"a_ang": 3.686, "b_ang": 14.869, "c_ang": 3.666}, "atoms": [{"element": "Zr", "neighbours_ang": "4 Si at 2.723, 4 Si at 2.822, 2 Si at 2.981", "bader_charge_e": 1.4}, {"element": "Si", "neighbours_ang": "4 Si at 2.600, 4 Zr at 2.822", "bader_charge_e": -0.55}, {"element": "Si", "neighbours_ang": "2 Si at 2.390, 4 Zr at 2.723, 2 Zr at 2.981", "bader_charge_e": -0.85}]}, "rigid_opening_r2SCAN": {"columns": ["opening_ang", "energy_J_per_m2", "traction_GPa", "largest_moment_muB"], "rows": ["0 | 0.0 | 0.01 | –", "0.15 | 0.106 | 12.7 | –", "0.3 | 0.361 | 20.5 | –", "0.45 | 0.703 | 24.5 | –", "0.6 | 1.081 | 25.6 | –", "0.8 | 1.584 | 24.4 | –", "1.05 | 2.152 | 21.1 | –", "1.4 | 2.798 | 15.9 | –", "1.9 | 3.432 | 9.89 | –", "2.6 | 3.877 | 3.75 | 0.18", "3.6 | 4.118 | 1.55 | 0.2", "apart | 4.278 | – | 0.22"]}, "starts_on_the_coarser_mesh_r2SCAN": [{"start": "the rigid cut", "cut": {"bonds_broken_in_the_cell": "4 Si–Si of 2.60 Å, 8 Zr–Si of 2.72 Å, 4 Zr–Si of 2.82 Å, 4 Zr–Si of 2.98 Å", "outermost_atoms": "2 Si on the upper face and 2 Zr + 2 Si on the lower", "shape": "it shares one atomic plane's atoms between the sides"}, "work_J_per_m2": 3.97}, {"start": "the rigid cut", "work_J_per_m2": 3.88}, {"start": "the rigid cut", "cut": {"bonds_broken_in_the_cell": "4 Si–Si of 2.60 Å, 8 Zr–Si of 2.72 Å, 4 Zr–Si of 2.82 Å, 4 Zr–Si of 2.98 Å", "outermost_atoms": "2 Zr + 4 Si on both faces", "gap_between_its_atomic_planes_ang": 1.84}, "work_J_per_m2": 3.92}, {"start": "the potential's lowest", "cut": {"bonds_broken_in_the_cell": "4 Si–Si of 2.60 Å, 8 Zr–Si of 2.72 Å, 4 Zr–Si of 2.82 Å, 4 Zr–Si of 2.98 Å", "outermost_atoms": "2 Si on the upper face and 2 Zr + 2 Si on the lower", "shape": "it shares one atomic plane's atoms between the sides"}, "work_J_per_m2": 3.92}, {"start": "the potential's lowest", "work_J_per_m2": 3.74}, {"start": "the potential's lowest", "cut": {"bonds_broken_in_the_cell": "4 Si–Si of 2.60 Å, 8 Zr–Si of 2.72 Å, 4 Zr–Si of 2.82 Å, 4 Zr–Si of 2.98 Å", "outermost_atoms": "2 Zr + 4 Si on both faces", "gap_between_its_atomic_planes_ang": 1.84}, "work_J_per_m2": 3.86}, {"start": "a trial of moments", "work_J_per_m2": 3.72, "ended": "as the one given"}, {"start": "a shake of the best", "work_J_per_m2": 3.72}], "relaxed_slab_r2SCAN": {"work_function_eV": {"upper_face": 4.49, "lower_face": 4.71}, "moment_muB_per_cell": 0.81, "outermost_atoms_of_the_upper_face": [{"element": "Si", "depth_ang": 0.0, "moved_outwards_ang": -0.04, "moved_sideways_ang": 1.85, "neighbours_ang": "1 Si at 2.265, 2 Zr at 2.942, 2 Zr at 2.982", "bader_charge_e": -0.56, "moment_muB": 0.0}, {"element": "Si", "depth_ang": 0.68, "moved_outwards_ang": 1.12, "moved_sideways_ang": 2.21, "neighbours_ang": "2 Si at 2.394, 1 Si at 2.458, 1 Zr at 2.940", "bader_charge_e": -0.1, "moment_muB": 0.0}, {"element": "Zr", "depth_ang": 1.18, "moved_outwards_ang": -1.21, "moved_sideways_ang": 1.88, "neighbours_ang": "2 Si at 2.741, 2 Si at 2.942, 2 Si at 2.957, 1 Si at 3.072, 2 Zr at 3.242", "bader_charge_e": 1.4, "moment_muB": 0.01}, {"element": "Si", "depth_ang": 1.66, "moved_outwards_ang": 0.14, "moved_sideways_ang": 0.51, "neighbours_ang": "2 Si at 2.394, 1 Zr at 2.793, 2 Zr at 2.944, 2 Zr at 2.957", "bader_charge_e": -1.09, "moment_muB": 0.0}, {"element": "Zr", "depth_ang": 1.71, "moved_outwards_ang": 0.09, "moved_sideways_ang": 0.26, "neighbours_ang": "2 Si at 2.668, 2 Si at 2.761, 1 Si at 2.849, 2 Si at 2.982, 1 Si at 3.169", "bader_charge_e": 1.34, "moment_muB": 0.04}], "outermost_atoms_of_the_lower_face": [{"element": "Si", "depth_ang": 0.0, "moved_outwards_ang": 0.28, "moved_sideways_ang": 0.33, "neighbours_ang": "2 Si at 2.306, 1 Si at 2.377, 2 Zr at 2.897", "bader_charge_e": -0.59, "moment_muB": 0.0}, {"element": "Si", "depth_ang": 0.03, "moved_outwards_ang": 0.25, "moved_sideways_ang": 0.46, "neighbours_ang": "2 Si at 2.306, 1 Zr at 2.931, 2 Zr at 2.977", "bader_charge_e": -0.32, "moment_muB": 0.0}, {"element": "Si", "depth_ang": 0.24, "moved_outwards_ang": 0.04, "moved_sideways_ang": 1.85, "neighbours_ang": "1 Si at 2.333, 1 Si at 2.377, 2 Zr at 2.871", "bader_charge_e": -0.37, "moment_muB": 0.0}, {"element": "Si", "depth_ang": 0.99, "moved_outwards_ang": 1.13, "moved_sideways_ang": 2.22, "neighbours_ang": "2 Si at 2.399, 1 Si at 2.452, 1 Zr at 2.935", "bader_charge_e": -0.12, "moment_muB": 0.0}, {"element": "Zr", "depth_ang": 1.45, "moved_outwards_ang": -1.18, "moved_sideways_ang": 1.91, "neighbours_ang": "2 Si at 2.711, 2 Si at 2.871, 3 Si at 3.046, 2 Zr at 3.265", "bader_charge_e": 1.36, "moment_muB": 0.0}], "structure": {"cell_ang": [[3.666, 0.0, 0.0], [0.0, 14.869, 0.0], [0.0, 0.0, 29.1]], "atoms_ang": ["Zr -2.750 -5.307 7.426", "Zr -2.750 13.155 8.127", "Si -0.917 11.221 8.538", "Si -4.583 -3.460 6.213", "Si -0.917 -1.095 5.972", "Si -2.750 0.303 6.000", "Zr -0.917 1.520 8.006", "Zr -2.750 20.805 9.898", "Si -0.917 18.641 9.745", "Si -2.750 3.781 8.053", "Si -0.917 7.186 7.931", "Si -2.750 5.978 6.964", "Zr -0.917 8.977 10.064", "Zr -2.750 28.192 11.764", "Si -0.917 26.015 11.844", "Si -2.750 11.064 10.083", "Si -0.917 14.163 9.883", "Si -2.750 15.692 9.849", "Zr -0.917 16.457 11.742", "Zr -2.750 35.596 13.623", "Si -0.917 33.451 13.623", "Si -2.750 18.616 11.752", "Si -0.917 21.477 11.777", "Si -2.750 23.003 11.800", "Zr -0.917 23.879 13.623", "Zr -2.750 43.030 15.466", "Si -0.917 40.886 15.466", "Si -2.750 26.023 13.623", "Si -0.917 28.971 13.623", "Si -2.750 30.504 13.623", "Zr -0.917 31.313 15.466", "Zr -2.750 50.468 17.358", "Si -0.917 48.301 17.322", "Si -2.750 33.458 15.466", "Si -0.917 36.405 15.466", "Si -2.750 37.939 15.466", "Zr -0.917 38.706 17.350", "Zr -2.750 57.943 18.994", "Si -0.917 55.834 19.022", "Si -2.750 40.886 17.245", "Si -0.917 43.899 17.270", "Si -2.750 45.424 17.300", "Zr -0.917 46.081 19.181", "Zr -2.750 65.267 20.959", "Si -0.917 63.111 21.011", "Si -2.750 48.251 19.292", "Si -0.917 51.284 19.263", "Si -2.750 52.820 19.315", "Zr -0.917 53.874 21.090", "Zr -4.583 72.335 21.625", "Si -2.750 70.357 22.800", "Si -2.750 55.736 20.548", "Si -0.917 60.918 22.120", "Si -2.750 59.734 21.137"]}}, "notes_on_the_results": {"doubts": ["From either of two starts, a single point for PBEsol's value kept under half the moments of the state that it repeats, so it may be another magnetic state's.", "r²SCAN gave the host's atoms at the faces moments of up to 0.23 μB, though the crystal isn't a magnet. It tends to overstate metals' magnetism."]}, "run_times": ["r²SCAN relaxation of the crystal, in VASP (6 atoms): 765 s on 32 vCPUs (AMD EPYC).", "a search of cuts and their faces on the learned potential PET-MAD (54 atoms): 810 s on 16 vCPUs (AMD EPYC).", "r²SCAN relaxation of a slab, in VASP, 9 runs (54 atoms): 915 to 11,228 s each on 32 vCPUs (AMD EPYC, Intel Xeon).", "r²SCAN relaxation of a slab, from a shake, in VASP (54 atoms): 3,914 s on 32 vCPUs (AMD EPYC).", "r²SCAN single point of a slab, in VASP, 5 runs (54 atoms): 1,652 to 9,076 s each on 32 vCPUs (AMD EPYC, Intel Xeon).", "r²SCAN single point of the closed cell, in VASP (54 atoms): 1,356 s on 32 vCPUs (AMD EPYC).", "r²SCAN single point of a partly opened cut, in VASP, 10 runs (54 atoms): 1,576 to 9,379 s each on 32 vCPUs (AMD EPYC, Intel Xeon).", "PBEsol relaxation of the crystal, in VASP (6 atoms): 126 s on 32 vCPUs (AMD EPYC).", "PBEsol single point of the closed cell, in VASP (54 atoms): 837 s on 32 vCPUs (AMD EPYC).", "PBEsol single point of a slab, in VASP, 4 runs (54 atoms): 3,049 to 5,579 s each on 32 vCPUs (AMD EPYC).", "PBEsol single point of a partly opened cut, in VASP (54 atoms): 765 s on 32 vCPUs (AMD EPYC).", "RPBE relaxation of the crystal, in VASP (6 atoms): 206 s on 32 vCPUs (AMD EPYC).", "RPBE single point of the closed cell, in VASP (54 atoms): 700 s on 32 vCPUs (AMD EPYC).", "RPBE single point of a slab, in VASP, 3 runs (54 atoms): 3,580 to 9,531 s each on 32 vCPUs (AMD EPYC, Intel Xeon).", "RPBE single point of a partly opened cut, in VASP (54 atoms): 962 s on 32 vCPUs (Intel Xeon).", "r²SCAN+rVV10 single point of the closed cell, in VASP (54 atoms): 1,254 s on 32 vCPUs (AMD EPYC).", "r²SCAN+rVV10 single point of a slab, in VASP, 3 runs (54 atoms): 7,402 to 15,753 s each on 32 vCPUs (AMD EPYC, Intel Xeon).", "r²SCAN+rVV10 single point of a partly opened cut, in VASP (54 atoms): 2,861 s on 32 vCPUs (AMD EPYC).", "r²SCAN phonons and stiffness of the unstrained crystal, in VASP (36 atoms): 3,311 s on 32 vCPUs (AMD EPYC)."]}